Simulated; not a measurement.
{"material": "Fd-3m YIr₂(111) on Pbcn W₂C(010)", "family": "joints between two conductors", "design": {"substrate": "W2C", "film": "YIr2", "fit": 1}, "method": "One abrupt interface between two stoichiometric slabs in vacuum, at 0 K, with the film strained to the substrate. Indices are on the axes of each space group's standard setting. Each crystal was relaxed beforehand in r²SCAN+rVV10 in VASP. The learned potential PET-MAD ranked its faces and endings, and with D3 chose the arrangement, and but for magnetic metals and some other magnets set the film's thinning and inner displacements and each slab's far face, which DFT holds as they are. r²SCAN+rVV10 in our DFT code (PAW, 480 eV, dipole correction) relaxed up to 6 Å on each side of the interface, and the same atoms of each slab alone, for up to three pairs of endings. The values are those of the pair with the highest work of separation less the cost of its two cuts, which is the potential's less what the bare slabs gain in DFT. That pair's bare film is then compared, by its shape, with a table, made once beforehand, of the substrates that this library's calculations relaxed for the same cut of its face. Here the most like of them lies clearly above the lowest in a cell that tiles this one, of those with no more paired anions. So the film is also started from that lowest slab, strained to fit, and relaxed and run in the same way as the search's. It ends 0.08 J/m² lower, so the work of separation, the film's bare levels and the contact potential are that film's.", "check_against_measurements": {"summary": "The works were compared with published values for 30 pairs. The 6 pairs of solid elements, whose values rest on estimated surface energies, were 0.27 J/m² off (root mean square), but the 24 of a metal on a carbide, nitride or boride, mostly measured as liquid drops and then raised by 28% (the median by which the solid metals' calculated surface energies exceed their liquids' measured surface tensions), were 1.3 J/m² too high on average, and their differences hardly beat predicting none (1.15 against 1.26 J/m²). The work functions of 41 faces, nearly all of elements, were 0.31 eV off, and 0.11 eV too low on average. Works between other compounds, and the distance, are unchecked. About a fifth of the library was added after this comparison: most of its magnets, ordered alloys and semimetals, every crystal of over 24 atoms, and those with Pr, Nd or a noble gas.", "properties": {"work of separation": {"bar": "missed, with an error in a change of 1.18 J/m², against a bar of 0.45 and 1.44 for predicting no change", "least_change_taken_as_resolved": "1.45 J/m²"}, "contact potential": {"bar": "missed, with an error in a change of 0.41 eV, against a bar of 0.30 and 0.82 for predicting no change", "least_change_taken_as_resolved": "0.45 eV"}}}, "warnings": ["Nothing tests how far the two crystals would react in time, or whether this interface could be grown. Other faces, endings or oxygen contents can give very different values."], "caution": "Some of these results are doubtful; see the notes after them.", "substrate": {"formula": "W2C", "space_group": "Pbcn", "lattice_lengths_A": [4.705, 6.063, 5.194], "face": "(010)", "cells_in_the_ending": 1, "outer_planes_before_relaxing": "W₂C, W₂C at 1.5 Å", "on_the_relaxed_bare_face": "each element's outermost atom lies at a depth of 0.0 Å for C and 0.3 Å for W", "bare_work_function_eV": 4.43}, "film": {"formula": "YIr2", "space_group": "Fd-3m", "lattice_lengths_A": [7.514, 7.514, 7.514], "face": "(111)", "cells_in_the_ending": 1, "outer_planes_before_relaxing": "Ir, Y at 0.5 Å, Ir₃ at 2.2 Å", "on_the_relaxed_bare_face": "each element's outermost atom lies at a depth of 0.0 Å for Ir and 0.2 Å for Y", "note": "The lattice lengths are the unstrained crystal's, and the bare levels the strained film's.", "bare_work_function_eV": 3.99}, "fit": "2 cells of YIr₂(111) on 2 of W₂C(010), with [10-1] along [001], in 48.9 Å² and 84 atoms; the film is strained by +2.2% and −2.2% in the plane and +0.3% along its normal", "values": {"work_of_separation_J_per_m2": 4.34, "shortest_distance_across_A": 2.13, "contact_potential_eV": -0.44}, "standard_errors": {"work_of_separation_J_per_m2": 0.02, "shortest_distance_across_A": 0.03, "contact_potential_eV": 0.15}, "definitions": {"work_of_separation_J_per_m2": "The energy to part the interface into two relaxed slabs, with the film still strained.", "shortest_distance_across_A": "The shortest distance between an atom of the substrate and one of the film.", "contact_potential_eV": "The film's work function less the substrate's, on the bare faces that join.", "standard_errors": "Rough allowances for tied endings or joined cells, a field in a slab, charge in r²SCAN's bands or a semimetal's gap on the k-mesh. They aren't statistical, and leave out the method's own error."}, "search": ["the learned potential PET-MAD, with D3's dispersion, relaxed 48 placings of 6 pairs of endings, and has a work of separation of 4.70 J/m² for this one, against its own bare slabs", "W₂C ends, before relaxing and in one cell of its face, in W₂C, W₂C at 1.5 Å", "YIr₂ ends, before relaxing and in one cell of its face, in Ir, Y at 0.5 Å, Ir₃ at 2.2 Å"], "other_endings": ["with W₂C ending in W₂C, W₂C at 1.6 Å, the search's own cells rank 0.03 J/m² behind in the same DFT, and that pair was taken no further", "with W₂C ending in W₂C, W₂C at 1.6 Å and YIr₂ ending in Y, Ir at 0.5 Å, Y at 1.1 Å, Ir₃ at 2.7 Å, the search's own cells rank 0.32 J/m² behind in the same DFT, and that pair was taken no further", "another pair of endings ties with the first, in this ranking or in the potential's alone, so its values could have come first"], "bonding": "shortest distance across 2.13 Å (Ir–C, the film's atom first); contacts within 1.17 times their covalent radii and 0.7 Å of both atoms' shortest: Ir–C 4.1 per nm² at 2.13–2.18 Å, Y–C 4.1 per nm² at 2.42–2.43 Å, Ir–W 10.2 per nm² at 2.54–2.87 Å, Y–W 2.0 per nm² at 2.97 Å", "structure": {"cell_A": [[0.0, 5.194, 0.0], [-9.41, 0.0, 0.0], [0.0, 0.0, 38.4]], "symbols": "W W C C W W W W C C W W W W C C W W W W C C W W W W C C W W W W C C W W W W C C W W W W C C W W Y Ir Ir Ir Y Ir Y Ir Ir Ir Y Ir Y Ir Ir Ir Y Ir Y Ir Ir Ir Y Ir Y Ir Ir Ir Y Ir Y Ir Ir Ir Y Ir", "substrate_atoms": 48, "positions_from_the_learned_potential_A": [[-1.1, 2.86, 7.31], [-3.61, 4.92, 7.31], [-2.36, 1.29, 6.97], [-2.35, 3.89, 8.54], [-3.62, 2.19, 8.53], [-1.08, 0.4, 8.53], [-3.49, 4.75, 10.12], [-1.22, 3.04, 10.13], [-4.7, 1.29, 10.12], [-4.7, 3.89, 11.6], [-1.22, 0.43, 11.6], [-3.49, 2.17, 11.6], [-1.14, 3.02, 13.14], [-3.57, 4.76, 13.15], [-2.36, 1.3, 13.15], [-2.37, 3.89, 14.62], [-3.58, 2.15, 14.64], [-1.13, 0.42, 14.59], [-3.52, 4.73, 16.18], [-1.22, 3.03, 16.15], [-4.73, 1.25, 16.22], [-4.77, 3.81, 17.82], [-1.22, 0.4, 17.36], [-3.46, 2.22, 17.52], [-5.8, 2.86, 7.31], [-8.31, 4.92, 7.31], [-7.06, 1.29, 6.97], [-7.06, 3.89, 8.54], [-8.32, 2.19, 8.53], [-5.79, 0.4, 8.53], [-8.19, 4.75, 10.12], [-5.92, 3.04, 10.13], [-9.41, 1.29, 10.12], [-9.41, 3.89, 11.6], [-5.92, 0.43, 11.6], [-8.2, 2.17, 11.6], [-5.84, 3.02, 13.15], [-8.27, 4.76, 13.14], [-7.05, 1.3, 13.15], [-7.06, 3.9, 14.64], [-8.27, 2.18, 14.61], [-5.85, 0.42, 14.63], [-8.13, 4.78, 16.25], [-5.91, 2.99, 16.16], [-9.33, 1.32, 16.15], [-0.15, 3.91, 17.79], [-5.93, 0.32, 17.63], [-8.23, 2.32, 17.65], [-2.06, 5.1, 31.43], [-4.44, 3.83, 30.02], [-4.44, 1.19, 30.03], [-2.03, 2.5, 30.01], [-2.06, 5.11, 28.29], [-3.62, 2.51, 27.9], [-5.16, 5.11, 27.3], [-2.81, 1.21, 25.7], [-2.81, 3.81, 25.7], [-5.16, 2.51, 25.69], [-5.24, 5.12, 24.2], [-1.86, 5.12, 23.59], [-3.6, 2.54, 22.88], [-1.23, 3.78, 21.43], [-1.27, 1.17, 21.35], [-3.79, 5.16, 21.89], [-3.2, 4.82, 19.43], [-6.14, 2.72, 19.01], [-6.77, 2.5, 31.43], [-9.15, 1.24, 30.02], [-9.14, 3.78, 30.03], [-6.73, 5.1, 30.01], [-6.77, 2.51, 28.29], [-8.32, 5.11, 27.9], [-0.46, 2.51, 27.3], [-7.51, 3.81, 25.7], [-7.51, 1.21, 25.7], [-0.46, 5.1, 25.69], [-0.4, 2.51, 24.01], [-6.74, 2.5, 23.4], [-8.23, 5.14, 22.86], [-5.94, 1.23, 21.12], [-5.98, 3.88, 21.33], [-8.34, 2.49, 20.9], [-8.43, 5.05, 19.61], [-1.2, 2.43, 19.05]], "relaxed_positions_A": [[-1.1, 2.86, 7.31], [-3.61, 4.92, 7.31], [-2.36, 1.29, 6.97], [-2.35, 3.89, 8.54], [-3.62, 2.19, 8.53], [-1.08, 0.4, 8.53], [-3.49, 4.75, 10.12], [-1.22, 3.04, 10.13], [-4.7, 1.29, 10.12], [-4.7, 3.89, 11.6], [-1.22, 0.43, 11.6], [-3.49, 2.17, 11.6], [-1.15, 3.03, 13.15], [-3.57, 4.76, 13.14], [-2.35, 1.29, 13.16], [-2.37, 3.88, 14.64], [-3.6, 2.15, 14.62], [-1.12, 0.42, 14.6], [-3.53, 4.7, 16.17], [-1.21, 3.06, 16.2], [-4.73, 1.24, 16.21], [-4.78, 3.79, 17.84], [-1.24, 0.43, 17.38], [-3.48, 2.19, 17.51], [-5.8, 2.86, 7.31], [-8.31, 4.92, 7.31], [-7.06, 1.29, 6.97], [-7.06, 3.89, 8.54], [-8.32, 2.19, 8.53], [-5.79, 0.4, 8.53], [-8.19, 4.75, 10.12], [-5.92, 3.04, 10.13], [-9.41, 1.29, 10.12], [-9.41, 3.89, 11.6], [-5.92, 0.43, 11.6], [-8.2, 2.17, 11.6], [-5.84, 3.02, 13.14], [-8.27, 4.75, 13.14], [-7.06, 1.29, 13.16], [-7.07, 3.89, 14.66], [-8.27, 2.17, 14.62], [-5.86, 0.41, 14.64], [-8.15, 4.77, 16.27], [-5.92, 2.98, 16.19], [-9.35, 1.33, 16.17], [-0.14, 3.95, 17.83], [-5.95, 0.31, 17.58], [-8.2, 2.35, 17.65], [-2.14, 5.15, 31.47], [-4.52, 3.89, 30.06], [-4.51, 1.24, 30.06], [-2.11, 2.56, 30.05], [-2.14, 5.16, 28.33], [-3.7, 2.57, 27.94], [-5.24, 5.16, 27.34], [-2.89, 1.27, 25.74], [-2.89, 3.87, 25.74], [-5.24, 2.56, 25.73], [-5.28, 5.17, 24.22], [-2.01, 5.18, 23.64], [-3.64, 2.59, 22.86], [-1.24, 3.83, 21.49], [-1.3, 1.17, 21.37], [-3.83, 5.21, 21.85], [-3.2, 4.72, 19.42], [-6.13, 2.69, 19.08], [-6.85, 2.56, 31.47], [-9.23, 1.29, 30.06], [-9.22, 3.84, 30.06], [-6.81, 5.16, 30.05], [-6.84, 2.57, 28.33], [-8.4, 5.17, 27.94], [-0.54, 2.57, 27.34], [-7.59, 3.87, 25.74], [-7.59, 1.27, 25.74], [-0.53, 5.16, 25.73], [-0.5, 2.56, 24.03], [-6.8, 2.56, 23.49], [-8.3, 5.18, 22.91], [-6.01, 1.26, 21.29], [-6.03, 3.91, 21.38], [-8.4, 2.53, 20.92], [-8.39, 5.09, 19.63], [-1.12, 2.49, 19.12]], "largest_force_eV_per_A": 0.078}, "notes_on_the_results": {"warnings": ["The joined cell has rearranged, moving an atom of Y in YIr₂ by 3.1 Å, and another search could end elsewhere.", "Alone, the slab of YIr₂ has rearranged, moving an atom of Ir by 2.6 Å. Its bare levels are that slab's, and the work is measured against it.", "The joined cell is the search's own, and wasn't started again from the lower bare film, so it may not be the lowest. A lower one would have a higher work, and could have another line-up and dipole.", "The comparison with measurements had each search's own bare slabs and joined cell, so it doesn't test a work that is found this way."]}, "run_times": ["structure search with the learned potential PET-MAD and D3 (84 atoms): 220 s on 16 vCPUs (AMD EPYC).", "r²SCAN+rVV10 relaxation of a slab in our DFT code, 7 runs (36 to 84 atoms): 34 to 718 s each on 16 vCPUs (AMD EPYC, Intel Xeon).", "r²SCAN+rVV10 single point of a slab in our DFT code, 6 runs (36 to 84 atoms): 31 to 328 s each on 16 vCPUs (AMD EPYC, Intel Xeon).", "r²SCAN+rVV10 relaxation of a slab in our DFT code (36 atoms): 208 s on 16 vCPUs (Intel Xeon).", "r²SCAN+rVV10 single point of a slab in our DFT code (36 atoms): 209 s on 16 vCPUs (Intel Xeon).", "r²SCAN+rVV10 relaxation of the film that starts from the table's slab in our DFT code (36 atoms): 211 s on 16 vCPUs (Intel Xeon).", "r²SCAN+rVV10 single point of the film that starts from the table's slab in our DFT code (36 atoms): 201 s on 16 vCPUs (Intel Xeon)."]}